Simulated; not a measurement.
{"formula": "Sr3Pb(CO3)4", "space_group": "R32", "property": "spin–orbit splittings at the band edges", "method": {"name": "r²SCAN with spin–orbit coupling", "program": "dft", "known_error": "In our tests on 11 semiconductors with no atom heavier than tellurium, r²SCAN's split-off energies were typically 5% under the measured ones (in Carrier and Wei, arXiv:cond-mat/0403409), while its gaps are usually too narrow, and its spin splittings have had only one test against measurement (Sakano et al., arXiv:1205.3005)."}, "notes": ["The bands, and so the gap, were made self-consistent with spin–orbit coupling, with no atom moved.", "Coordinates of k are in the reciprocal axes of the conventional cell.", "The remaining notes are on the crystal's structure and ground state.", "The gap in r²SCAN is typically 20 to 30% too narrow, by our tests.", "With spin–orbit coupling a gap in r²SCAN is usually too narrow, so it needn't be nearer the real one than the gap without."], "values": {"r²SCAN_gap_without_the_coupling_eV": 4.67, "r²SCAN_gap_with_the_coupling_eV": 3.77, "valence_top_at": "zone-boundary point k = (0, 1, 0.5)", "conduction_bottom_at": "near k = (0.08, 0.83, 0.5)", "valence_spin_splitting_meV": 0, "valence_spin_splitting_coefficient_α_eV_Å": "under 0.05", "conduction_spin_splitting_meV": 36, "conduction_spin_splitting_coefficient_α_eV_Å": 0.19}, "structure": {"cell": {"a": 10.486, "c": 9.296}, "sites": [["Sr", "9d", 0.5193, 0, 0], ["Pb", "3a", 0, 0, 0], ["C", "3b", 0, 0, 0.5], ["C", "9e", 0.4793, 0, 0.5], ["O", "9e", 0.6013, 0, 0.5], ["O", "9e", 0.8774, 0, 0.5], ["O", "18f", 0.0225, 0.2105, 0.8336]], "relaxed_in": "r²SCAN", "starting_structure": "a calculated one from the Alexandria database"}, "ground_state": {"method": "r²SCAN", "program": "dft", "energy_above_hull_meV_per_atom": 59, "magnetic_order": "none"}, "notes_on_the_results": {"notes": ["Without the coupling, the conduction edge at the zone-boundary point k = (0.5, 0, 0.5) has three levels within 871 meV. With it, the second pair of levels there lies 1.26 eV higher than the first, and the third 1.76 eV higher. The closest fit to one threefold level has a split-off energy of 1.38 eV. That doesn't count as a value, since levels so far apart may be unrelated, and fit by chance.", "Without the coupling, the valence edge isn't a threefold level that lies clear of the other bands, so it gets no split-off energy.", "Spins at the valence edge: the band's two branches lie within 1 meV of each other. Near the zone-boundary point k = (0, 1, 0.5) they have no splitting that is linear in k, or one with a coefficient under 0.05 eV Å. The fit gives about 0.015, which is too small to be resolved here.", "Spins at the conduction edge: the band's two branches lie 36 meV apart. The edge lies 0.100 Å⁻¹ from the zone-boundary point k = (0, 1, 0.5), where time reversal makes them meet, and 8.5 meV lower than the band there. Near that point they part by 2αk, with a linear coefficient α of 0.19 eV Å across [0 0 1] and 0.16 along it. The spins point towards the point or away from it, in a radial pattern. Their component along any one axis makes up at most 46% of their squared length, with each direction of k weighted by its splitting squared. But the spin–orbit field that splits the branches keeps less to one axis than the spins do, since they follow it more fully along some axes than along others. The field's share, which is the largest α² over the sum of α² along α's three principal axes, is 37%, and counts as the overall share. Rashba's pattern makes up 0% of the spins' squared length, with the same weights."]}, "run_times": {"this_property": ["r²SCAN+SOC single point with band energies (20 atoms, 54 k-points, with a search for the band edges over many further k-points): 40 s on 16 vCPUs (Intel Xeon)."]}}